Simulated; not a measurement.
{"formula": "Hf7ZrO16", "space_group": "P-1", "property": "surface energy and band edges", "of": {"face": "(0 0 1)", "terminations": ["2 O, with 2 Hf at 0.63 Å, 2 O at 0.77 Å, 2 O at 1.01 Å, 2 Hf at 1.16 Å, 2 O at 1.79 Å, 2 O at 1.98 Å and HfZr at 2.61 Å beneath it as cut", "2 O, with HfZr at 0.63 Å beneath it as cut"]}, "method": {"name": "r²SCAN on a slab, with HSE06 for the band edges that are marked so", "program": "dft", "known_error": "In our tests on ten faces, ionisation energies were on average 0.4 eV off in HSE06 and 0.8 in r²SCAN, and up to 1.1 and 1.7 too low (MgO), and seven faces' affinities 0.3 and 0.4 eV off on average, and up to 0.9 and 1.2; the surface energy is untested."}, "notes": ["The band edges are the crystal's own, and leave out the face's states in the gap, which either side may hold.", "The cut parts a slightly buckled plane of atoms, and a face that ends in the whole plane can have very different values.", "The cut breaks 14.3 Hf–O (2.04 to 2.24 Å) and 2.9 Zr–O (2.18 to 2.26 Å) bonds per nm², for the two new faces together.", "The slab's two sides differ, so its energy and stress are their means, and any pair of numbers is in the order of the terminations.", "The slab is bare and stoichiometric. A learned potential (PET-OMat) chose its cut and starting positions, from which r²SCAN relaxed it, with its middle held. A reconstruction may have been missed.", "The values leave out spin–orbit coupling.", "The remaining notes are on the crystal's structure and ground state.", "The gap in r²SCAN is typically 20 to 30% too narrow, by our tests."], "caution": "Some of these results are doubtful; see the notes after them.", "values": {"mean_surface_energy_J_per_m2": 1.6, "ionisation_energy_eV": [6.91, 6.87], "electron_affinity_eV": [2.42, 2.38], "ionisation_energy_hse06_eV": [7.61, 7.58], "electron_affinity_hse06_eV": [2.03, 1.99], "filled_surface_states_above_valence_top_eV": 0.18, "mean_tensile_surface_stress_averaged_over_directions_N_per_m": 1.7, "outer_atoms_move_out_from_slab_middle_A": [{"O": 0.09}, {"O": 0.1}]}, "structure": {"cell": {"a": 8.501, "b": 8.502, "c": 9.49, "alpha": 110.88, "beta": 108.04, "gamma": 104.81}, "sites": [["Hf", "2i", 0.1248, 0.1172, 0.284], ["Hf", "2i", 0.1249, 0.6171, 0.784], ["Hf", "2i", 0.1667, 0.4087, 0.0337], ["Hf", "2i", 0.166, 0.9085, 0.5341], ["Hf", "2i", 0.3331, 0.091, 0.9659], ["Hf", "2i", 0.3327, 0.59, 0.4655], ["Hf", "2i", 0.375, 0.3833, 0.7161], ["Zr", "2i", 0.3758, 0.8832, 0.2169], ["O", "2i", 0.0886, 0.1317, 0.887], ["O", "2i", 0.0887, 0.6315, 0.387], ["O", "2i", 0.1094, 0.6458, 0.0139], ["O", "2i", 0.1103, 0.1475, 0.5154], ["O", "2i", 0.1317, 0.345, 0.2349], ["O", "2i", 0.1318, 0.8452, 0.7348], ["O", "2i", 0.2442, 0.9525, 0.3635], ["O", "2i", 0.2447, 0.4518, 0.8629], ["O", "2i", 0.2551, 0.0494, 0.1371], ["O", "2i", 0.2552, 0.5479, 0.637], ["O", "2i", 0.3667, 0.1546, 0.7648], ["O", "2i", 0.3678, 0.6529, 0.2649], ["O", "2i", 0.3896, 0.3528, 0.4847], ["O", "2i", 0.3895, 0.8528, 0.9837], ["O", "2i", 0.4098, 0.8668, 0.612], ["O", "2i", 0.4113, 0.368, 0.1122]], "relaxed_in": "r²SCAN", "starting_structure": "an ordered model of a disordered alloy, made by putting other elements into a structure from the Materials Project or the Crystallography Open Database and relaxing it with the learned potential PET-OMat", "slab": {"atoms": 144, "thickness_A": 23.8, "surface_cell": {"a": 8.5, "b": 8.5, "gamma": 104.8}}}, "ground_state": {"method": "r²SCAN", "program": "dft", "energy_above_hull_meV_per_atom": 0, "magnetic_order": "none"}, "notes_on_the_results": {"notes": ["The surface stress isn't converged with thickness: a thinner slab gives 2.0 N/m.", "Another cut of this face gives 1.6 J/m², as the mean of its two sides."]}, "run_times": {"this_property": ["The learned potential PET-OMat, first guess at the structure, which DFT may not use (48 atoms): 8 s on 4 vCPUs (Intel Xeon).", "The learned potential PET-OMat, screening and relaxations of candidate slabs, 4 runs: from 1.8 min (at most 128 atoms, 1 face) to 7.6 min (at most 200 atoms, 7 faces) on 16 vCPUs (AMD EPYC), summing to 18 min.", "r²SCAN relaxation in a fixed cell, 9 runs (4 k-points, cell with vacuum): from 93 s (96 atoms, 8 steps) to 11 min (288 atoms, 6 steps) on 16 vCPUs (AMD EPYC), summing to 31 min.", "r²SCAN relaxation in a fixed cell (96 atoms, 4 k-points, cell with vacuum, 7 steps): 5 s on one H100 GPU.", "r²SCAN single point, 17 runs: from 25 s (48 atoms, 32 k-points) to 7.2 min (144 atoms, 9 k-points, cell with vacuum) on 16 vCPUs, summing to 36 min.", "r²SCAN single point, 2 runs (48 atoms, 36 k-points): 47 to 67 s each on 4 vCPUs.", "r²SCAN single point with band energies, 7 runs: from 13 s (48 atoms, 12 k-points, bands at 1 k-point) to 16 min (288 atoms, 4 k-points, bands at 14 k-points, cell with vacuum) on 16 vCPUs (AMD EPYC), summing to 38 min.", "HSE06 single point with band energies (48 atoms, 12 k-points, bands at 3 k-points): 66 s on 32 vCPUs (AMD EPYC).", "HSE06 single point, 2 runs (96 atoms, 4 k-points, cell with vacuum): 58 to 59 min each on 32 vCPUs (AMD EPYC).", "HSE06 single point, unfinished, 2 runs (96 atoms, 4 k-points, cell with vacuum): 5.4 h each on 32 vCPUs (AMD EPYC).", "Together these used 439 vCPU-hours and 5 s of an H100.", "These runs were for 5 cuts of its faces together."]}}